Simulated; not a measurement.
{"formula": "NdSm4N5", "space_group": "I4", "property": "orbital make-up of the electronic states", "method": {"name": "r²SCAN, with Löwdin's projections of the states", "program": "our DFT code", "known_error": "In our tests on 61 crystals, our DFT code and VASP agreed within 0.05 eV on a centre and 1 point on a share nine times in ten, but another choice of orbitals often changes a share by 10 to 60% of itself, and typically moves a centre by 0.1 eV, or by 0.3 for an early metal's d and 0.7 for a metal's p."}, "notes": ["Our DFT code projects the states on free atoms' orbitals, made orthogonal by Löwdin's method, and our own script averages over energy, so counts and shares are approximate.", "A shell's centre is the mean energy of the middle 80% of its filled states, over all its element's atoms, and its marks are the means around their 10% and 90% points. Its count includes its share of the bonds, so a formally empty shell has one too.", "What a shell has below the lowest energy that is counted, as in the 2s bands of N, O and F, is left out, so its count can be short.", "Energies are from the valence-band top, and states are counted down to −12 eV. A shell may have gaps between its marks, so its centre is a mean and needn't be a level. Weight in a distant band can pull a mark far out, and the centre too.", "The shares of the highest filled and the lowest empty state are means over any states that are degenerate with them. Those within 0.3 eV can differ, since a flatter band nearby can outweigh that state.", "The rest of the states lies in shells that aren't named, such as most elements' outer s, or in no orbital, as between the atoms. Most metals' empty p shells aren't projected on, so their neighbours' counts and shares take in part of that weight.", "The d shells of Nd and Sm are wide enough to take in part of the neighbours' states, so their weight in the filled states can be too high.", "The remaining notes are on the crystal's structure and ground state.", "The crystal's structure is within 0.1 Å of space group I4/m.", "Nd and Sm are calculated as trivalent, with their 4f electrons held in the core, so those moments and levels are left out. Their PAW files are pslibrary's, regenerated with an added f projector that was set by agreement with VASP.", "Sm's empty 4f level may really lie below the conduction band, and narrow the gap."], "caution": "The crystal's structure or ground state is in some doubt; see the notes after the results.", "values": {"filled_shells": {"Nd 5d": {"electrons_per_atom": 1.5, "centre_eV": -1.82, "lower_mark_eV": -3.0, "upper_mark_eV": -0.9}, "Sm 5d": {"electrons_per_atom": 1.5, "centre_eV": -1.79, "lower_mark_eV": -3.0, "upper_mark_eV": -0.9}, "N 2p": {"electrons_per_atom": 4.1, "centre_eV": -1.59, "lower_mark_eV": -2.7, "upper_mark_eV": -0.7}}, "shares_within_0.3_eV_of_the_valence_band_top_percent": {"N 2p": 90, "Sm 5d": 5, "Nd 5d": 1, "the rest": 4}, "shares_within_0.3_eV_of_the_conduction_band_bottom_percent": {"Sm 5d": 63, "Nd 5d": 18, "N 2p": 18, "the rest": 1}, "shares_of_the_highest_filled_state_percent": {"N 2p": 96, "Sm 5d": 1, "the rest": 3}, "shares_of_the_lowest_empty_state_percent": {"Sm 5d": 77, "Nd 5d": 22}}, "structure": {"cell": {"a": 8.018, "c": 5.081}, "sites": [["Nd", "2a", 0, 0, 0], ["Sm", "8c", 0.0997, 0.3006, 0.4995], ["N", "2a", 0, 0, 0.5069], ["N", "8c", 0.101, 0.3029, 0.0094]], "relaxed_in": "r²SCAN", "starting_structure": "a calculated one from the Alexandria database"}, "ground_state": {"method": "r²SCAN", "program": "our DFT code", "energy_above_hull_meV_per_atom": 2, "magnetic_order_without_4f_moments": "none"}, "notes_on_the_results": {"notes": ["The remaining notes are on the crystal's structure and ground state.", "In r²SCAN, a gap as narrow as this crystal's is often half the real one, or less."]}, "run_times": {"this_property": ["Our DFT code, r²SCAN single point with density of states (10 atoms, 7×7×7 k-mesh, 13×13×13 k-mesh for the density of states): 46 s on 16 vCPUs (Intel Xeon)."]}}